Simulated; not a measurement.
{"material": "amorphous B₁O₀.₃₃N₀.₇₈ on GaN", "family": "amorphous insulators on GaN and silicon carbide", "design": {"channel": "GaN", "host": "B", "guest": null, "share": 0.1, "nitrogen": 0.7}, "what": "one periodic stack of amorphous B₁O₀.₃₃N₀.₇₈ and GaN(0001), with two interfaces", "formula": "Ga120B75H18N183O27", "method": "Quenched from the melt with the learned potential PET-MAD, and partly relaxed in r²SCAN with the channel's inner planes held. The barriers use this stack's line-up, HSE06 edges for the channel, and dielectric-dependent PBE0 edges for the vibrating glass. The channel is two mirrored halves, whose backs are capped with hydrogen and face each other across a gap.", "check_against_measurements": {"summary": "Barriers for holes were compared with 18 photoemission values from three groups, mostly of simple oxides on GaN. A change of insulator within one group's values was 0.63 eV off, against 1.03 eV for predicting no change, but among the metal oxides alone it was hardly better than predicting no change. Barriers for electrons failed the same check (1.6 eV off, no better than no change), and oxynitrides, the interface's own dipole and the other properties are unchecked.", "properties": {"barrier for holes": {"bar": "missed, with an error in a change of 0.63 eV, where 0.5 was allowed and predicting no change gives 1.03", "least_change_taken_as_resolved": "0.65 eV"}}, "failed": {"barrier for electrons": "an error in a change of 1.63 eV, against a bar of 0.50 and 1.60 for predicting no change"}}, "known_limit": "Against 12 measured cases on GaN and SiC, ten of this method's conduction edges were within about 0.8 eV, as often high as low. MgO's was about 3 eV too low, and that of an oxide of Al and Ti 1.5 eV too high. So a change in the barrier for electrons between insulators was no better than predicting none.", "caveats": ["By our own rule, a cell is partly crystallised if its cations' strongest Bragg peak is over half a perfect crystal's. Glassy ones have 0.15 to 0.4 of it, and some lie between.", "The hybrid's gaps of these glasses can miss those of real films by about 2 eV either way. Silica's is 9.9 eV against a measured 8.9 (Afanas'ev and Stesmans, 2000), and MgO's barriers on GaN are 2.3 eV for holes and 0.1 for electrons, against a measured 1.2 and 2.8 (Supardan and colleagues, 2019)."], "quench_ps": 13.8, "partly_crystallised": false, "strongest_bragg_peak_of_the_cations": 0.155, "barriers_ev": {"electrons": null, "holes": null}, "r2scan_gap_at_one_k_point_ev": 0.064, "largest_force_left_ev_angstrom": 0.08, "structure_from_learned_potential": {"lattice_angstrom": [[9.567, 5.524, 0.0], [-9.567, 5.524, 0.0], [0.0, 0.0, 48.953]], "sites_fractional": [["Ga", 0.009, 0.5127, 0.5743], ["Ga", 0.1759, 0.8283, 0.5722], ["Ga", 0.0027, 0.9999, 0.5746], ["Ga", 0.1643, 0.3336, 0.571], ["Ga", 0.3434, 0.6618, 0.5751], ["Ga", 0.3335, 0.1658, 0.5648], ["Ga", 0.5, 0.4979, 0.573], ["Ga", 0.672, 0.8357, 0.5723], ["Ga", 0.4975, 0.997, 0.5723], ["Ga", 0.6629, 0.3334, 0.5729], ["Ga", 0.8342, 0.6673, 0.5665], ["Ga", 0.8376, 0.1704, 0.567], ["N", 0.1767, 0.6634, 0.559], ["N", 0.3331, 0.9994, 0.558], ["N", 0.1649, 0.164, 0.5597], ["N", 0.333, 0.4941, 0.5589], ["N", 0.5025, 0.8337, 0.5601], ["N", 0.5013, 0.3321, 0.5582], ["N", 0.6662, 0.6645, 0.5592], ["N", 0.8392, 0.0034, 0.5598], ["N", 0.6672, 0.1674, 0.561], ["N", 0.8336, 0.4985, 0.5607], ["N", 0.0054, 0.8333, 0.5611], ["N", 0.9987, 0.3411, 0.5594], ["Ga", 0.1686, 0.6655, 0.5199], ["Ga", 0.3331, 0.9982, 0.5184], ["Ga", 0.1648, 0.1664, 0.519], ["Ga", 0.3334, 0.5004, 0.5197], ["Ga", 0.4988, 0.8321, 0.5203], ["Ga", 0.5016, 0.3352, 0.5185], ["Ga", 0.6649, 0.666, 0.519], ["Ga", 0.8337, 0.999, 0.5193], ["Ga", 0.6653, 0.1664, 0.5195], ["Ga", 0.8342, 0.4985, 0.5195], ["Ga", 0.0026, 0.835, 0.5197], ["Ga", 0.0011, 0.3362, 0.5192], ["N", 0.0, 0.5, 0.507], ["N", 0.1667, 0.8333, 0.507], ["N", 0.0, 0.0, 0.507], ["N", 0.1667, 0.3333, 0.507], ["N", 0.3333, 0.6667, 0.507], ["N", 0.3333, 0.1667, 0.507], ["N", 0.5, 0.5, 0.507], ["N", 0.6667, 0.8333, 0.507], ["N", 0.5, 0.0, 0.507], ["N", 0.6667, 0.3333, 0.507], ["N", 0.8333, 0.6667, 0.507], ["N", 0.8333, 0.1667, 0.507], ["Ga", 0.0, 0.5, 0.467], ["Ga", 0.1667, 0.8333, 0.467], ["Ga", 0.0, 0.0, 0.467], ["Ga", 0.1667, 0.3333, 0.467], ["Ga", 0.3333, 0.6667, 0.467], ["Ga", 0.3333, 0.1667, 0.467], ["Ga", 0.5, 0.5, 0.467], ["Ga", 0.6667, 0.8333, 0.467], ["Ga", 0.5, 0.0, 0.467], ["Ga", 0.6667, 0.3333, 0.467], ["Ga", 0.8333, 0.6667, 0.467], ["Ga", 0.8333, 0.1667, 0.467], ["N", 0.1667, 0.6667, 0.454], ["N", 0.3333, 1.0, 0.454], ["N", 0.1667, 0.1667, 0.454], ["N", 0.3333, 0.5, 0.454], ["N", 0.5, 0.8333, 0.454], ["N", 0.5, 0.3333, 0.454], ["N", 0.6667, 0.6667, 0.454], ["N", 0.8333, 1.0, 0.454], ["N", 0.6667, 0.1667, 0.454], ["N", 0.8333, 0.5, 0.454], ["N", 0.0, 0.8333, 0.454], ["N", 1.0, 0.3333, 0.454], ["Ga", 0.1667, 0.6667, 0.414], ["Ga", 0.3333, 1.0, 0.414], ["Ga", 0.1667, 0.1667, 0.414], ["Ga", 0.3333, 0.5, 0.414], ["Ga", 0.5, 0.8333, 0.414], ["Ga", 0.5, 0.3333, 0.414], ["Ga", 0.6667, 0.6667, 0.414], ["Ga", 0.8333, 1.0, 0.414], ["Ga", 0.6667, 0.1667, 0.414], ["Ga", 0.8333, 0.5, 0.414], ["Ga", 0.0, 0.8333, 0.414], ["Ga", 1.0, 0.3333, 0.414], ["N", 0.0, 0.5, 0.4009], ["N", 0.1667, 0.8333, 0.4009], ["N", 0.0, 0.0, 0.4009], ["N", 0.1667, 0.3333, 0.4009], ["N", 0.3333, 0.6667, 0.4009], ["N", 0.3333, 0.1667, 0.4009], ["N", 0.5, 0.5, 0.4009], ["N", 0.6667, 0.8333, 0.4009], ["N", 0.5, 0.0, 0.4009], ["N", 0.6667, 0.3333, 0.4009], ["N", 0.8333, 0.6667, 0.4009], ["N", 0.8333, 0.1667, 0.4009], ["Ga", 0.0, 0.5, 0.3609], ["Ga", 0.1667, 0.8333, 0.3609], ["Ga", 0.0, 0.0, 0.3609], ["Ga", 0.1667, 0.3333, 0.3609], ["Ga", 0.3333, 0.6667, 0.3609], ["Ga", 0.3333, 0.1667, 0.3609], ["Ga", 0.5, 0.5, 0.3609], ["Ga", 0.6667, 0.8333, 0.3609], ["Ga", 0.5, 0.0, 0.3609], ["Ga", 0.6667, 0.3333, 0.3609], ["Ga", 0.8333, 0.6667, 0.3609], ["Ga", 0.8333, 0.1667, 0.3609], ["N", 0.1667, 0.6667, 0.3479], ["N", 0.3333, 1.0, 0.3479], ["N", 0.1667, 0.1667, 0.3479], ["N", 0.3333, 0.5, 0.3479], ["N", 0.5, 0.8333, 0.3479], ["N", 0.5, 0.3333, 0.3479], ["N", 0.6667, 0.6667, 0.3479], ["N", 0.8333, 1.0, 0.3479], ["N", 0.6667, 0.1667, 0.3479], ["N", 0.8333, 0.5, 0.3479], ["N", 0.0, 0.8333, 0.3479], ["N", 1.0, 0.3333, 0.3479], ["H", 0.3333, 1.0, 0.327], ["H", 0.1667, 0.1667, 0.327], ["H", 0.3333, 0.5, 0.327], ["H", 0.5, 0.8333, 0.327], ["H", 0.6667, 0.6667, 0.327], ["H", 0.6667, 0.1667, 0.327], ["H", 0.8333, 0.5, 0.327], ["H", 0.0, 0.8333, 0.327], ["H", 1.0, 0.3333, 0.327], ["Ga", 0.0077, 0.4881, 0.9978], ["Ga", 0.1752, 0.8251, 0.9982], ["Ga", 0.0125, 0.0056, 0.9983], ["Ga", 0.1629, 0.3479, 0.0027], ["Ga", 0.3152, 0.6662, 0.9955], ["Ga", 0.3354, 0.1724, 0.0033], ["Ga", 0.4924, 0.5001, 0.0036], ["Ga", 0.6679, 0.8197, 0.9977], ["Ga", 0.4925, 0.0016, 0.0012], ["Ga", 0.6652, 0.3346, 0.999], ["Ga", 0.8241, 0.6708, 0.9994], ["Ga", 0.8187, 0.1558, 0.0014], ["N", 0.1555, 0.6566, 0.0144], ["N", 0.3264, 0.9994, 0.0137], ["N", 0.1679, 0.1766, 0.0132], ["N", 0.3318, 0.5097, 0.0144], ["N", 0.5002, 0.8314, 0.0097], ["N", 0.5019, 0.3359, 0.0148], ["N", 0.661, 0.662, 0.0162], ["N", 0.8342, 0.9928, 0.0099], ["N", 0.66, 0.1661, 0.014], ["N", 0.8376, 0.503, 0.0088], ["N", 0.004, 0.8326, 0.0097], ["N", 0.982, 0.3187, 0.0151], ["Ga", 0.1658, 0.6649, 0.0532], ["Ga", 0.3321, 0.9991, 0.0537], ["Ga", 0.1665, 0.1681, 0.0534], ["Ga", 0.3334, 0.5024, 0.0536], ["Ga", 0.4995, 0.8312, 0.0515], ["Ga", 0.5011, 0.334, 0.0541], ["Ga", 0.6662, 0.6665, 0.0547], ["Ga", 0.8334, 0.9985, 0.0523], ["Ga", 0.6659, 0.1671, 0.0536], ["Ga", 0.8348, 0.5006, 0.0516], ["Ga", 0.0013, 0.8329, 0.0519], ["Ga", 0.9975, 0.3323, 0.0541], ["N", 0.0, 0.5, 0.0661], ["N", 0.1667, 0.8333, 0.0661], ["N", 0.0, 0.0, 0.0661], ["N", 0.1667, 0.3333, 0.0661], ["N", 0.3333, 0.6667, 0.0661], ["N", 0.3333, 0.1667, 0.0661], ["N", 0.5, 0.5, 0.0661], ["N", 0.6667, 0.8333, 0.0661], ["N", 0.5, 0.0, 0.0661], ["N", 0.6667, 0.3333, 0.0661], ["N", 0.8333, 0.6667, 0.0661], ["N", 0.8333, 0.1667, 0.0661], ["Ga", 0.0, 0.5, 0.1061], ["Ga", 0.1667, 0.8333, 0.1061], ["Ga", 0.0, 0.0, 0.1061], ["Ga", 0.1667, 0.3333, 0.1061], ["Ga", 0.3333, 0.6667, 0.1061], ["Ga", 0.3333, 0.1667, 0.1061], ["Ga", 0.5, 0.5, 0.1061], ["Ga", 0.6667, 0.8333, 0.1061], ["Ga", 0.5, 0.0, 0.1061], ["Ga", 0.6667, 0.3333, 0.1061], ["Ga", 0.8333, 0.6667, 0.1061], ["Ga", 0.8333, 0.1667, 0.1061], ["N", 0.1667, 0.6667, 0.1192], ["N", 0.3333, 1.0, 0.1192], ["N", 0.1667, 0.1667, 0.1192], ["N", 0.3333, 0.5, 0.1192], ["N", 0.5, 0.8333, 0.1192], ["N", 0.5, 0.3333, 0.1192], ["N", 0.6667, 0.6667, 0.1192], ["N", 0.8333, 1.0, 0.1192], ["N", 0.6667, 0.1667, 0.1192], ["N", 0.8333, 0.5, 0.1192], ["N", 0.0, 0.8333, 0.1192], ["N", 1.0, 0.3333, 0.1192], ["Ga", 0.1667, 0.6667, 0.1592], ["Ga", 0.3333, 1.0, 0.1592], ["Ga", 0.1667, 0.1667, 0.1592], ["Ga", 0.3333, 0.5, 0.1592], ["Ga", 0.5, 0.8333, 0.1592], ["Ga", 0.5, 0.3333, 0.1592], ["Ga", 0.6667, 0.6667, 0.1592], ["Ga", 0.8333, 1.0, 0.1592], ["Ga", 0.6667, 0.1667, 0.1592], ["Ga", 0.8333, 0.5, 0.1592], ["Ga", 0.0, 0.8333, 0.1592], ["Ga", 1.0, 0.3333, 0.1592], ["N", 0.0, 0.5, 0.1722], ["N", 0.1667, 0.8333, 0.1722], ["N", 0.0, 0.0, 0.1722], ["N", 0.1667, 0.3333, 0.1722], ["N", 0.3333, 0.6667, 0.1722], ["N", 0.3333, 0.1667, 0.1722], ["N", 0.5, 0.5, 0.1722], ["N", 0.6667, 0.8333, 0.1722], ["N", 0.5, 0.0, 0.1722], ["N", 0.6667, 0.3333, 0.1722], ["N", 0.8333, 0.6667, 0.1722], ["N", 0.8333, 0.1667, 0.1722], ["Ga", 0.0, 0.5, 0.2122], ["Ga", 0.1667, 0.8333, 0.2122], ["Ga", 0.0, 0.0, 0.2122], ["Ga", 0.1667, 0.3333, 0.2122], ["Ga", 0.3333, 0.6667, 0.2122], ["Ga", 0.3333, 0.1667, 0.2122], ["Ga", 0.5, 0.5, 0.2122], ["Ga", 0.6667, 0.8333, 0.2122], ["Ga", 0.5, 0.0, 0.2122], ["Ga", 0.6667, 0.3333, 0.2122], ["Ga", 0.8333, 0.6667, 0.2122], ["Ga", 0.8333, 0.1667, 0.2122], ["N", 0.1667, 0.6667, 0.2253], ["N", 0.3333, 1.0, 0.2253], ["N", 0.1667, 0.1667, 0.2253], ["N", 0.3333, 0.5, 0.2253], ["N", 0.5, 0.8333, 0.2253], ["N", 0.5, 0.3333, 0.2253], ["N", 0.6667, 0.6667, 0.2253], ["N", 0.8333, 1.0, 0.2253], ["N", 0.6667, 0.1667, 0.2253], ["N", 0.8333, 0.5, 0.2253], ["N", 0.0, 0.8333, 0.2253], ["N", 1.0, 0.3333, 0.2253], ["H", 0.3333, 1.0, 0.2461], ["H", 0.1667, 0.1667, 0.2461], ["H", 0.3333, 0.5, 0.2461], ["H", 0.5, 0.8333, 0.2461], ["H", 0.6667, 0.6667, 0.2461], ["H", 0.6667, 0.1667, 0.2461], ["H", 0.8333, 0.5, 0.2461], ["H", 0.0, 0.8333, 0.2461], ["H", 1.0, 0.3333, 0.2461], ["O", 0.3915, 0.2146, 0.6327], ["B", 0.2388, 0.9712, 0.7584], ["N", 0.2449, 0.2638, 0.7735], ["N", 0.5551, 0.0163, 0.7244], ["B", 0.7448, 0.8252, 0.747], ["B", 0.4937, 0.1942, 0.9584], ["B", 0.158, 0.2901, 0.6297], ["N", 0.7644, 0.1376, 0.9606], ["N", 0.5503, 0.8012, 0.7998], ["B", 0.2315, 0.1456, 0.8483], ["O", 0.4078, 0.8533, 0.6737], ["N", 0.4947, 0.4216, 0.7622], ["B", 0.6336, 0.2271, 0.8788], ["B", 0.5469, 0.8837, 0.7329], ["B", 0.7097, 0.4992, 0.7035], ["B", 0.9757, 0.0461, 0.6343], ["N", 0.1361, 0.4524, 0.9715], ["N", 0.401, 0.6307, 0.6106], ["B", 0.3775, 0.3547, 0.9572], ["B", 0.0606, 0.3171, 0.7448], ["N", 0.7139, 0.5526, 0.937], ["B", 0.6153, 0.0437, 0.9549], ["B", 0.0087, 0.4712, 0.842], ["B", 0.1383, 0.7003, 0.625], ["B", 0.6492, 0.0792, 0.7019], ["B", 0.2368, 0.7761, 0.7938], ["B", 0.0177, 0.8983, 0.7382], ["B", 0.8082, 0.723, 0.7263], ["N", 0.6269, 0.3167, 0.9601], ["O", 0.6553, 0.058, 0.8112], ["O", 0.5363, 0.1826, 0.8095], ["B", 0.5373, 0.7639, 0.7723], ["B", 0.209, 0.3672, 0.7843], ["B", 0.4629, 0.0743, 0.7268], ["N", 0.0898, 0.5911, 0.748], ["O", 0.3249, 0.5143, 0.7184], ["B", 0.58, 0.8474, 0.9222], ["B", 0.4916, 0.3317, 0.62], ["N", 0.2758, 0.1551, 0.6763], ["O", 0.7038, 0.2192, 0.696], ["B", 0.1145, 0.6114, 0.8975], ["N", 0.9513, 0.0418, 0.9043], ["O", 0.4685, 0.0182, 0.6083], ["N", 0.2161, 0.6348, 0.7934], ["N", 0.2434, 0.6688, 0.8836], ["B", 0.2842, 0.3799, 0.7096], ["N", 0.879, 0.8752, 0.7309], ["N", 0.3055, 0.0916, 0.8323], ["B", 0.406, 0.8991, 0.9482], ["N", 0.0996, 0.167, 0.6461], ["B", 0.0216, 0.1871, 0.9123], ["N", 0.485, 0.4913, 0.9638], ["B", 0.3285, 0.1095, 0.6527], ["N", 0.6405, 0.8587, 0.8413], ["B", 0.1123, 0.7328, 0.7492], ["O", 0.3706, 0.048, 0.7477], ["N", 0.3724, 0.6588, 0.8374], ["B", 0.5063, 0.7473, 0.8286], ["O", 0.9864, 0.9837, 0.6113], ["N", 0.029, 0.567, 0.6122], ["N", 0.712, 0.6769, 0.7491], ["N", 0.3179, 0.9786, 0.6481], ["N", 0.3654, 0.2094, 0.9601], ["B", 0.3672, 0.801, 0.897], ["O", 0.0938, 0.0398, 0.9623], ["N", 0.8747, 0.4222, 0.8444], ["B", 0.3263, 0.358, 0.824], ["O", 0.7228, 0.3604, 0.8845], ["N", 0.2785, 0.7906, 0.9675], ["B", 0.5435, 0.8793, 0.6692], ["B", 0.1753, 0.2007, 0.672], ["N", 0.0473, 0.7841, 0.7297], ["B", 0.6121, 0.2659, 0.6949], ["B", 0.395, 0.3383, 0.782], ["B", 0.2601, 0.6232, 0.8576], ["N", 0.1331, 0.0149, 0.7522], ["B", 0.8564, 0.4348, 0.8729], ["O", 0.4391, 0.7614, 0.7219], ["B", 0.2328, 0.9387, 0.8287], ["N", 0.1463, 0.5224, 0.8404], ["N", 0.1641, 0.2966, 0.6915], ["N", 0.8741, 0.8522, 0.8486], ["O", 0.0936, 0.8617, 0.8356], ["N", 0.3659, 0.3157, 0.7159], ["B", 0.3998, 0.6329, 0.7338], ["N", 0.6662, 0.8169, 0.6092], ["N", 0.596, 0.1359, 0.8548], ["B", 0.9664, 0.4579, 0.6312], ["B", 0.1446, 0.1537, 0.7567], ["N", 0.2308, 0.3021, 0.9512], ["B", 0.8107, 0.0643, 0.6693], ["N", 0.6721, 0.998, 0.6817], ["O", 0.2654, 0.2837, 0.8472], ["N", 0.548, 0.9023, 0.9464], ["N", 0.8348, 0.3107, 0.6323], ["N", 0.4684, 0.4416, 0.61], ["N", 0.2744, 0.4386, 0.8085], ["N", 0.0273, 0.3709, 0.7201], ["B", 0.0633, 0.1023, 0.8844], ["B", 0.2083, 0.1599, 0.9563], ["B", 0.9721, 0.6767, 0.7094], ["N", 0.0331, 0.5929, 0.7001], ["O", 0.1252, 0.2439, 0.8926], ["B", 0.4827, 0.3776, 0.7343], ["O", 0.2743, 0.412, 0.6383], ["N", 0.8278, 0.6426, 0.7046], ["B", 0.7189, 0.3149, 0.6255], ["B", 0.2932, 0.8477, 0.6619], ["B", 0.1406, 0.5439, 0.771], ["B", 0.7956, 0.7055, 0.9398], ["B", 0.711, 0.8808, 0.6356], ["O", 0.4865, 0.777, 0.9027], ["N", 0.6257, 0.3349, 0.6122], ["B", 0.8476, 0.9093, 0.915], ["O", 0.4345, 0.6379, 0.7608], ["N", 0.4917, 0.0592, 0.9606], ["N", 0.6285, 0.4525, 0.7274], ["B", 0.6271, 0.5305, 0.7516], ["B", 0.0192, 0.9124, 0.8498], ["O", 0.8563, 0.4432, 0.9403], ["O", 0.5479, 0.1286, 0.8983], ["B", 0.7278, 0.4338, 0.9447], ["O", 0.2912, 0.8708, 0.8152], ["O", 0.8781, 0.8051, 0.9215], ["B", 0.3422, 0.9432, 0.6203], ["N", 0.0105, 0.4604, 0.6585], ["O", 0.6686, 0.3999, 0.683], ["B", 0.2548, 0.5616, 0.8175], ["N", 0.1212, 0.4034, 0.7682], ["N", 0.0046, 0.2658, 0.9341], ["B", 0.5279, 0.7397, 0.6222], ["N", 0.4738, 0.1727, 0.705], ["B", 0.2175, 0.7461, 0.9396], ["N", 0.6421, 0.8665, 0.7514], ["O", 0.7171, 0.8844, 0.9182], ["N", 0.8372, 0.9952, 0.6468], ["B", 0.6255, 0.575, 0.9566], ["N", 0.1629, 0.7144, 0.655], ["B", 0.7592, 0.8529, 0.8472], ["N", 0.7346, 0.7194, 0.966], ["B", 0.4281, 0.2007, 0.8181], ["B", 0.6348, 0.9293, 0.8157], ["N", 0.4238, 0.3267, 0.8104], ["N", 0.1979, 0.8303, 0.7696], ["N", 0.9147, 0.213, 0.6759], ["B", 0.0761, 0.5925, 0.6723], ["N", 0.1001, 0.6334, 0.9268], ["N", 0.3245, 0.847, 0.9226], ["B", 0.9076, 0.3144, 0.6601], ["B", 0.0462, 0.5119, 0.7225], ["B", 0.3647, 0.2088, 0.6995], ["N", 0.2253, 0.8199, 0.6083], ["O", 0.0513, 0.1857, 0.7434], ["B", 0.5069, 0.0353, 0.8758], ["B", 0.3797, 0.4945, 0.6205], ["N", 0.9645, 0.512, 0.8928], ["N", 0.1067, 0.0495, 0.8628], ["O", 0.415, 0.9029, 0.8739], ["B", 0.6001, 0.129, 0.8258], ["N", 0.5739, 0.8074, 0.6491], ["B", 0.8783, 0.2048, 0.9465], ["B", 0.1307, 0.356, 0.9524], ["O", 0.0965, 0.2876, 0.6055], ["B", 0.9594, 0.5245, 0.9225], ["B", 0.0327, 0.2922, 0.6958]]}, "structure_after_r2scan": {"lattice_angstrom": [[9.567, 5.524, 0.0], [-9.567, 5.524, 0.0], [0.0, 0.0, 48.953]], "sites_fractional": [["Ga", 0.0109, 0.516, 0.5755], ["Ga", 0.1778, 0.8315, 0.5731], ["Ga", 0.0032, 0.0022, 0.5757], ["Ga", 0.1653, 0.3355, 0.5718], ["Ga", 0.3453, 0.6651, 0.5764], ["Ga", 0.3349, 0.168, 0.5669], ["Ga", 0.5022, 0.5014, 0.5738], ["Ga", 0.6739, 0.8385, 0.5733], ["Ga", 0.4995, 0.9994, 0.5729], ["Ga", 0.6638, 0.335, 0.5737], ["Ga", 0.8356, 0.6694, 0.5684], ["Ga", 0.84, 0.1733, 0.5689], ["N", 0.1781, 0.6663, 0.5595], ["N", 0.3353, 0.0024, 0.5584], ["N", 0.1662, 0.1659, 0.56], ["N", 0.3345, 0.4969, 0.5594], ["N", 0.5042, 0.8359, 0.5604], ["N", 0.5024, 0.3344, 0.5587], ["N", 0.6684, 0.6674, 0.5595], ["N", 0.8408, 0.0061, 0.5601], ["N", 0.6691, 0.1697, 0.5611], ["N", 0.8347, 0.5004, 0.561], ["N", 0.0065, 0.8356, 0.5614], ["N", 0.0004, 0.3438, 0.5597], ["Ga", 0.1689, 0.6657, 0.5205], ["Ga", 0.3333, 0.9989, 0.519], ["Ga", 0.1652, 0.1665, 0.5197], ["Ga", 0.3335, 0.5007, 0.5203], ["Ga", 0.499, 0.8323, 0.5208], ["Ga", 0.5013, 0.335, 0.5191], ["Ga", 0.6655, 0.6664, 0.5196], ["Ga", 0.834, 0.9997, 0.5199], ["Ga", 0.6659, 0.1667, 0.5201], ["Ga", 0.8343, 0.499, 0.5202], ["Ga", 0.0024, 0.8351, 0.5203], ["Ga", 0.0009, 0.3363, 0.5198], ["N", 0.0, 0.5, 0.507], ["N", 0.1667, 0.8333, 0.507], ["N", 0.0, 0.0, 0.507], ["N", 0.1667, 0.3333, 0.507], ["N", 0.3333, 0.6667, 0.507], ["N", 0.3333, 0.1667, 0.507], ["N", 0.5, 0.5, 0.507], ["N", 0.6667, 0.8333, 0.507], ["N", 0.5, 0.0, 0.507], ["N", 0.6667, 0.3333, 0.507], ["N", 0.8333, 0.6667, 0.507], ["N", 0.8333, 0.1667, 0.507], ["Ga", 0.0, 0.5, 0.467], ["Ga", 0.1667, 0.8333, 0.467], ["Ga", 0.0, 0.0, 0.467], ["Ga", 0.1667, 0.3333, 0.467], ["Ga", 0.3333, 0.6667, 0.467], ["Ga", 0.3333, 0.1667, 0.467], ["Ga", 0.5, 0.5, 0.467], ["Ga", 0.6667, 0.8333, 0.467], ["Ga", 0.5, 0.0, 0.467], ["Ga", 0.6667, 0.3333, 0.467], ["Ga", 0.8333, 0.6667, 0.467], ["Ga", 0.8333, 0.1667, 0.467], ["N", 0.1667, 0.6667, 0.454], ["N", 0.3333, 1.0, 0.454], ["N", 0.1667, 0.1667, 0.454], ["N", 0.3333, 0.5, 0.454], ["N", 0.5, 0.8333, 0.454], ["N", 0.5, 0.3333, 0.454], ["N", 0.6667, 0.6667, 0.454], ["N", 0.8333, 1.0, 0.454], ["N", 0.6667, 0.1667, 0.454], ["N", 0.8333, 0.5, 0.454], ["N", 0.0, 0.8333, 0.454], ["N", 1.0, 0.3333, 0.454], ["Ga", 0.1667, 0.6667, 0.414], ["Ga", 0.3333, 1.0, 0.414], ["Ga", 0.1667, 0.1667, 0.414], ["Ga", 0.3333, 0.5, 0.414], ["Ga", 0.5, 0.8333, 0.414], ["Ga", 0.5, 0.3333, 0.414], ["Ga", 0.6667, 0.6667, 0.414], ["Ga", 0.8333, 1.0, 0.414], ["Ga", 0.6667, 0.1667, 0.414], ["Ga", 0.8333, 0.5, 0.414], ["Ga", 0.0, 0.8333, 0.414], ["Ga", 1.0, 0.3333, 0.414], ["N", 0.0, 0.5, 0.4009], ["N", 0.1667, 0.8333, 0.4009], ["N", 0.0, 0.0, 0.4009], ["N", 0.1667, 0.3333, 0.4009], ["N", 0.3333, 0.6667, 0.4009], ["N", 0.3333, 0.1667, 0.4009], ["N", 0.5, 0.5, 0.4009], ["N", 0.6667, 0.8333, 0.4009], ["N", 0.5, 0.0, 0.4009], ["N", 0.6667, 0.3333, 0.4009], ["N", 0.8333, 0.6667, 0.4009], ["N", 0.8333, 0.1667, 0.4009], ["Ga", 0.0, 0.5, 0.3609], ["Ga", 0.1667, 0.8333, 0.3609], ["Ga", 0.0, 0.0, 0.3609], ["Ga", 0.1667, 0.3333, 0.3609], ["Ga", 0.3333, 0.6667, 0.3609], ["Ga", 0.3333, 0.1667, 0.3609], ["Ga", 0.5, 0.5, 0.3609], ["Ga", 0.6667, 0.8333, 0.3609], ["Ga", 0.5, 0.0, 0.3609], ["Ga", 0.6667, 0.3333, 0.3609], ["Ga", 0.8333, 0.6667, 0.3609], ["Ga", 0.8333, 0.1667, 0.3609], ["N", 0.1667, 0.6667, 0.3479], ["N", 0.3333, 1.0, 0.3479], ["N", 0.1667, 0.1667, 0.3479], ["N", 0.3333, 0.5, 0.3479], ["N", 0.5, 0.8333, 0.3479], ["N", 0.5, 0.3333, 0.3479], ["N", 0.6667, 0.6667, 0.3479], ["N", 0.8333, 1.0, 0.3479], ["N", 0.6667, 0.1667, 0.3479], ["N", 0.8333, 0.5, 0.3479], ["N", 0.0, 0.8333, 0.3479], ["N", 1.0, 0.3333, 0.3479], ["H", 0.3333, 1.0, 0.327], ["H", 0.1667, 0.1667, 0.327], ["H", 0.3333, 0.5, 0.327], ["H", 0.5, 0.8333, 0.327], ["H", 0.6667, 0.6667, 0.327], ["H", 0.6667, 0.1667, 0.327], ["H", 0.8333, 0.5, 0.327], ["H", 0.0, 0.8333, 0.327], ["H", 1.0, 0.3333, 0.327], ["Ga", 0.0084, 0.4904, 0.9976], ["Ga", 0.1769, 0.8262, 0.9985], ["Ga", 0.0139, 0.0073, 0.9985], ["Ga", 0.1646, 0.349, 0.0029], ["Ga", 0.3121, 0.663, 0.9946], ["Ga", 0.3371, 0.1732, 0.0032], ["Ga", 0.4954, 0.5013, 0.004], ["Ga", 0.6695, 0.8202, 0.9968], ["Ga", 0.4924, 0.0007, 0.0009], ["Ga", 0.6667, 0.3346, 0.9992], ["Ga", 0.8263, 0.6731, 0.9997], ["Ga", 0.8194, 0.1558, 0.0014], ["N", 0.1562, 0.6573, 0.0149], ["N", 0.3278, 0.001, 0.014], ["N", 0.17, 0.1778, 0.0136], ["N", 0.3338, 0.5094, 0.0146], ["N", 0.5012, 0.8318, 0.0098], ["N", 0.5031, 0.336, 0.0151], ["N", 0.6626, 0.6634, 0.0164], ["N", 0.8355, 0.9933, 0.0102], ["N", 0.6606, 0.1658, 0.0141], ["N", 0.8379, 0.5041, 0.0093], ["N", 0.0057, 0.8346, 0.0102], ["N", 0.9827, 0.319, 0.015], ["Ga", 0.166, 0.665, 0.0532], ["Ga", 0.3325, 0.9994, 0.0535], ["Ga", 0.1668, 0.1683, 0.0533], ["Ga", 0.3337, 0.5027, 0.0535], ["Ga", 0.4997, 0.8309, 0.0509], ["Ga", 0.5012, 0.334, 0.054], ["Ga", 0.6662, 0.6669, 0.0546], ["Ga", 0.8331, 0.9981, 0.0519], ["Ga", 0.6657, 0.1669, 0.0534], ["Ga", 0.8351, 0.5009, 0.0513], ["Ga", 0.0017, 0.8332, 0.0517], ["Ga", 0.9974, 0.3323, 0.0538], ["N", 0.0, 0.5, 0.0661], ["N", 0.1667, 0.8333, 0.0661], ["N", 0.0, 0.0, 0.0661], ["N", 0.1667, 0.3333, 0.0661], ["N", 0.3333, 0.6667, 0.0661], ["N", 0.3333, 0.1667, 0.0661], ["N", 0.5, 0.5, 0.0661], ["N", 0.6667, 0.8333, 0.0661], ["N", 0.5, 0.0, 0.0661], ["N", 0.6667, 0.3333, 0.0661], ["N", 0.8333, 0.6667, 0.0661], ["N", 0.8333, 0.1667, 0.0661], ["Ga", 0.0, 0.5, 0.1061], ["Ga", 0.1667, 0.8333, 0.1061], ["Ga", 0.0, 0.0, 0.1061], ["Ga", 0.1667, 0.3333, 0.1061], ["Ga", 0.3333, 0.6667, 0.1061], ["Ga", 0.3333, 0.1667, 0.1061], ["Ga", 0.5, 0.5, 0.1061], ["Ga", 0.6667, 0.8333, 0.1061], ["Ga", 0.5, 0.0, 0.1061], ["Ga", 0.6667, 0.3333, 0.1061], ["Ga", 0.8333, 0.6667, 0.1061], ["Ga", 0.8333, 0.1667, 0.1061], ["N", 0.1667, 0.6667, 0.1192], ["N", 0.3333, 1.0, 0.1192], ["N", 0.1667, 0.1667, 0.1192], ["N", 0.3333, 0.5, 0.1192], ["N", 0.5, 0.8333, 0.1192], ["N", 0.5, 0.3333, 0.1192], ["N", 0.6667, 0.6667, 0.1192], ["N", 0.8333, 1.0, 0.1192], ["N", 0.6667, 0.1667, 0.1192], ["N", 0.8333, 0.5, 0.1192], ["N", 0.0, 0.8333, 0.1192], ["N", 1.0, 0.3333, 0.1192], ["Ga", 0.1667, 0.6667, 0.1592], ["Ga", 0.3333, 1.0, 0.1592], ["Ga", 0.1667, 0.1667, 0.1592], ["Ga", 0.3333, 0.5, 0.1592], ["Ga", 0.5, 0.8333, 0.1592], ["Ga", 0.5, 0.3333, 0.1592], ["Ga", 0.6667, 0.6667, 0.1592], ["Ga", 0.8333, 1.0, 0.1592], ["Ga", 0.6667, 0.1667, 0.1592], ["Ga", 0.8333, 0.5, 0.1592], ["Ga", 0.0, 0.8333, 0.1592], ["Ga", 1.0, 0.3333, 0.1592], ["N", 0.0, 0.5, 0.1722], ["N", 0.1667, 0.8333, 0.1722], ["N", 0.0, 0.0, 0.1722], ["N", 0.1667, 0.3333, 0.1722], ["N", 0.3333, 0.6667, 0.1722], ["N", 0.3333, 0.1667, 0.1722], ["N", 0.5, 0.5, 0.1722], ["N", 0.6667, 0.8333, 0.1722], ["N", 0.5, 0.0, 0.1722], ["N", 0.6667, 0.3333, 0.1722], ["N", 0.8333, 0.6667, 0.1722], ["N", 0.8333, 0.1667, 0.1722], ["Ga", 0.0, 0.5, 0.2122], ["Ga", 0.1667, 0.8333, 0.2122], ["Ga", 0.0, 0.0, 0.2122], ["Ga", 0.1667, 0.3333, 0.2122], ["Ga", 0.3333, 0.6667, 0.2122], ["Ga", 0.3333, 0.1667, 0.2122], ["Ga", 0.5, 0.5, 0.2122], ["Ga", 0.6667, 0.8333, 0.2122], ["Ga", 0.5, 0.0, 0.2122], ["Ga", 0.6667, 0.3333, 0.2122], ["Ga", 0.8333, 0.6667, 0.2122], ["Ga", 0.8333, 0.1667, 0.2122], ["N", 0.1667, 0.6667, 0.2253], ["N", 0.3333, 1.0, 0.2253], ["N", 0.1667, 0.1667, 0.2253], ["N", 0.3333, 0.5, 0.2253], ["N", 0.5, 0.8333, 0.2253], ["N", 0.5, 0.3333, 0.2253], ["N", 0.6667, 0.6667, 0.2253], ["N", 0.8333, 1.0, 0.2253], ["N", 0.6667, 0.1667, 0.2253], ["N", 0.8333, 0.5, 0.2253], ["N", 0.0, 0.8333, 0.2253], ["N", 1.0, 0.3333, 0.2253], ["H", 0.3333, 1.0, 0.2461], ["H", 0.1667, 0.1667, 0.2461], ["H", 0.3333, 0.5, 0.2461], ["H", 0.5, 0.8333, 0.2461], ["H", 0.6667, 0.6667, 0.2461], ["H", 0.6667, 0.1667, 0.2461], ["H", 0.8333, 0.5, 0.2461], ["H", 0.0, 0.8333, 0.2461], ["H", 1.0, 0.3333, 0.2461], ["O", 0.3882, 0.2154, 0.6312], ["B", 0.239, 0.978, 0.7584], ["N", 0.2434, 0.2716, 0.7736], ["N", 0.5567, 0.0192, 0.7261], ["B", 0.7448, 0.8279, 0.7482], ["B", 0.4952, 0.1966, 0.9582], ["B", 0.1605, 0.2936, 0.6304], ["N", 0.7639, 0.1384, 0.9611], ["N", 0.5433, 0.8082, 0.8007], ["B", 0.2186, 0.15, 0.8484], ["O", 0.4097, 0.8588, 0.6752], ["N", 0.4968, 0.4216, 0.7635], ["B", 0.6281, 0.222, 0.882], ["B", 0.5476, 0.8867, 0.7343], ["B", 0.7139, 0.5028, 0.7048], ["B", 0.9783, 0.0519, 0.6353], ["N", 0.142, 0.4623, 0.9728], ["N", 0.405, 0.6369, 0.6116], ["B", 0.3814, 0.3597, 0.9576], ["B", 0.0602, 0.3236, 0.745], ["N", 0.7164, 0.5551, 0.9371], ["B", 0.6155, 0.0455, 0.9549], ["B", 0.9988, 0.4635, 0.8433], ["B", 0.1415, 0.7078, 0.6258], ["B", 0.6528, 0.0849, 0.704], ["B", 0.2302, 0.7812, 0.7942], ["B", 0.02, 0.9067, 0.738], ["B", 0.8094, 0.7257, 0.7278], ["N", 0.6284, 0.3198, 0.9607], ["O", 0.6481, 0.0643, 0.8137], ["O", 0.5268, 0.1871, 0.812], ["B", 0.5348, 0.7675, 0.7734], ["B", 0.2048, 0.3731, 0.7845], ["B", 0.4651, 0.0783, 0.7277], ["N", 0.0908, 0.5987, 0.7478], ["O", 0.3294, 0.5162, 0.7198], ["B", 0.5796, 0.8496, 0.9224], ["B", 0.492, 0.3348, 0.62], ["N", 0.2832, 0.163, 0.6763], ["O", 0.7129, 0.2266, 0.7001], ["B", 0.1139, 0.6079, 0.8991], ["N", 0.9458, 0.0469, 0.9061], ["O", 0.4741, 0.0224, 0.6089], ["N", 0.21, 0.6397, 0.794], ["N", 0.2409, 0.6669, 0.8849], ["B", 0.2883, 0.3826, 0.7107], ["N", 0.8789, 0.8776, 0.7321], ["N", 0.2917, 0.0944, 0.8329], ["B", 0.4073, 0.9006, 0.9484], ["N", 0.103, 0.1719, 0.6468], ["B", 0.0231, 0.1902, 0.9146], ["N", 0.4902, 0.4956, 0.9645], ["B", 0.332, 0.1151, 0.6528], ["N", 0.6308, 0.8621, 0.8427], ["B", 0.1162, 0.7422, 0.7486], ["O", 0.3723, 0.056, 0.7483], ["N", 0.3645, 0.6617, 0.8381], ["B", 0.4984, 0.7513, 0.8293], ["O", 0.9877, 0.9875, 0.6122], ["N", 0.0298, 0.5747, 0.613], ["N", 0.7128, 0.6798, 0.7507], ["N", 0.3248, 0.9853, 0.6488], ["N", 0.3673, 0.2132, 0.9609], ["B", 0.3641, 0.8031, 0.897], ["O", 0.0962, 0.0464, 0.963], ["N", 0.8657, 0.4076, 0.8487], ["B", 0.3156, 0.3615, 0.8246], ["O", 0.7223, 0.3515, 0.89], ["N", 0.28, 0.7929, 0.9686], ["B", 0.546, 0.8879, 0.6704], ["B", 0.1808, 0.2073, 0.6728], ["N", 0.0538, 0.7955, 0.7289], ["B", 0.6193, 0.27, 0.6966], ["B", 0.3912, 0.3421, 0.7826], ["B", 0.2538, 0.6238, 0.8581], ["N", 0.1338, 0.0229, 0.7526], ["B", 0.8522, 0.4244, 0.8769], ["O", 0.4383, 0.7638, 0.7237], ["B", 0.2187, 0.9419, 0.829], ["N", 0.137, 0.5245, 0.8412], ["N", 0.1678, 0.3, 0.6924], ["N", 0.8612, 0.8523, 0.8533], ["O", 0.0792, 0.8653, 0.8364], ["N", 0.3703, 0.3183, 0.7168], ["B", 0.4004, 0.6348, 0.7354], ["N", 0.6708, 0.8221, 0.6102], ["N", 0.5871, 0.1401, 0.8572], ["B", 0.9711, 0.4656, 0.6321], ["B", 0.1437, 0.1609, 0.7567], ["N", 0.2347, 0.3098, 0.9531], ["B", 0.8125, 0.0708, 0.6704], ["N", 0.674, 0.005, 0.6831], ["O", 0.2535, 0.2884, 0.848], ["N", 0.5483, 0.9029, 0.9473], ["N", 0.8397, 0.3186, 0.6328], ["N", 0.4728, 0.4485, 0.6107], ["N", 0.2665, 0.4434, 0.8091], ["N", 0.0312, 0.3787, 0.7202], ["B", 0.0586, 0.1069, 0.8859], ["B", 0.2102, 0.1661, 0.9567], ["B", 0.9755, 0.6862, 0.7094], ["N", 0.0335, 0.5993, 0.6999], ["O", 0.1307, 0.2463, 0.896], ["B", 0.4866, 0.3792, 0.7353], ["O", 0.2766, 0.4166, 0.6387], ["N", 0.8295, 0.6468, 0.7061], ["B", 0.722, 0.319, 0.6259], ["B", 0.297, 0.8539, 0.6628], ["B", 0.1384, 0.5503, 0.7711], ["B", 0.7999, 0.7077, 0.9394], ["B", 0.7144, 0.889, 0.6365], ["O", 0.4871, 0.7854, 0.9027], ["N", 0.6275, 0.3386, 0.6129], ["B", 0.8459, 0.9097, 0.9155], ["O", 0.4345, 0.6392, 0.7624], ["N", 0.4927, 0.0616, 0.9615], ["N", 0.6321, 0.4546, 0.7287], ["B", 0.6272, 0.5327, 0.7525], ["B", 0.0075, 0.916, 0.8514], ["O", 0.8641, 0.4538, 0.9447], ["O", 0.5424, 0.1196, 0.9011], ["B", 0.7306, 0.4366, 0.9452], ["O", 0.2775, 0.8728, 0.8163], ["O", 0.8832, 0.8097, 0.9219], ["B", 0.347, 0.9497, 0.6209], ["N", 0.0192, 0.4658, 0.6589], ["O", 0.6754, 0.4031, 0.6842], ["B", 0.2465, 0.5661, 0.8177], ["N", 0.1164, 0.4087, 0.7687], ["N", 0.0081, 0.272, 0.9364], ["B", 0.5323, 0.7486, 0.6231], ["N", 0.4791, 0.1763, 0.7055], ["B", 0.2199, 0.749, 0.9402], ["N", 0.6423, 0.8693, 0.7531], ["O", 0.7127, 0.8725, 0.9204], ["N", 0.8406, 0.0004, 0.6481], ["B", 0.6296, 0.5771, 0.9567], ["N", 0.167, 0.7214, 0.6555], ["B", 0.7485, 0.8561, 0.8494], ["N", 0.7407, 0.7213, 0.9667], ["B", 0.4162, 0.2037, 0.8192], ["B", 0.6271, 0.9346, 0.8171], ["N", 0.4137, 0.3298, 0.8114], ["N", 0.1976, 0.8374, 0.7697], ["N", 0.9176, 0.219, 0.6767], ["B", 0.08, 0.5984, 0.6728], ["N", 0.1036, 0.6327, 0.9288], ["N", 0.3248, 0.8498, 0.9234], ["B", 0.9155, 0.3203, 0.6604], ["B", 0.0482, 0.5188, 0.7224], ["B", 0.3717, 0.2142, 0.6999], ["N", 0.2297, 0.8264, 0.6089], ["O", 0.0468, 0.1903, 0.7441], ["B", 0.4976, 0.0347, 0.8771], ["B", 0.382, 0.4994, 0.6212], ["N", 0.9636, 0.5054, 0.8959], ["N", 0.0961, 0.0542, 0.8637], ["O", 0.4035, 0.903, 0.8743], ["B", 0.5915, 0.1342, 0.8279], ["N", 0.5762, 0.8176, 0.6497], ["B", 0.8786, 0.2118, 0.9473], ["B", 0.1349, 0.3651, 0.9533], ["O", 0.0977, 0.2924, 0.6062], ["B", 0.9636, 0.5253, 0.9251], ["B", 0.0376, 0.2989, 0.6964]]}, "definitions": "The barrier for holes is the channel's valence edge less the insulator's, and that for electrons is the insulator's conduction edge less the channel's. By our own rule, the glass's valence edge passes over one filled level for every 20 anions, which in oxides usually puts it 0.2 to 0.7 eV under the highest, and with nitrogen can put it further. Its conduction edge passes over up to as many empty levels that are spread over fewer than ten atoms.", "notes_on_the_results": {"why_null": "Most of this design's stacks have no gap, so charge can cross their interfaces and pin the line-up. The mean barriers are left null, as are those of each stack with no gap."}, "run_times": ["r²SCAN and HSE06 on the channel's crystal (4 atoms): 11 s on 16 vCPUs (Intel Xeon).", "melt, quench and vibrations of the glass with PET-MAD, 6 runs (150 atoms): 3,141 to 7,347 s each on 4 vCPUs (AMD EPYC).", "r²SCAN relaxation of the glass in the DFT code, 6 runs (150 atoms): 185 to 853 s each on 16 vCPUs (AMD EPYC, Intel Xeon).", "levels of the glass in the DFT code, once with HSE06 and twice with dielectric-dependent PBE0, 6 runs (150 atoms): 237 to 1,122 s each on 16 vCPUs (AMD EPYC, Intel Xeon).", "melt and quench of the insulator on the channel with PET-MAD, 10 runs (333 atoms): 747 to 1,973 s each on 16 vCPUs (AMD EPYC, Intel Xeon).", "r²SCAN relaxation of the stack in the DFT code, 10 runs (423 atoms): 616 to 1,355 s each on 16 vCPUs (Intel Xeon)."]}